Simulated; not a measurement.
{"formula": "YCuSi", "space_group": "P-6m2", "property": "band gap", "method": {"name": "HSE06, without phonons or spin–orbit coupling", "program": "dft", "known_error": "In our tests HSE06 closed several narrow gaps, of up to 0.3 eV, and an optical one of 0.75 eV. A zero can also be false where the real crystal has a lower symmetry."}, "structure": {"cell": {"a": 4.01, "c": 4.056}, "sites": [["Y", "1a", 0, 0, 0], ["Cu", "1d", "1/3", "2/3", 0.5], ["Si", "1f", "2/3", "1/3", 0.5]], "relaxed_in": "r²SCAN", "starting_structure": "a calculated one from the Materials Project"}, "values": {"band_gap_eV": 0.0}, "ground_state": {"method": "r²SCAN", "program": "dft", "energy_above_hull_meV_per_atom": 24, "band_gap_eV": 0.0, "magnetic_order": "none"}, "notes_on_the_results": {"notes": ["The remaining notes are on the crystal's structure and ground state.", "The crystal lies 24 meV per atom above another structure of this formula, a measured one (COD 1542223) in space group P6_3/mmc."]}, "run_times": {"this_property": ["HSE06 single point with band energies (3 atoms, 7×7×7 k-mesh, bands at 5 k-points): 17 s on 16 vCPUs (AMD EPYC)."]}}